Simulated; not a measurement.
{"formula": "ZrPd3", "space_group": "P6_3/mmc", "property": "relaxed structure and ground state", "method": {"name": "BEEF-vdW", "program": "VASP 6.6.1", "in_general": "The crystal is relaxed with density functional theory in VASP, a plane-wave PAW code, using BEEF-vdW, a nonlocal van der Waals functional that was trained on molecules, solids and surfaces, with spin. DFT starts from a learned potential's guess (PET-MAD or PET-OMat) where that lies near the starting structure, and from the starting structure too where the guess goes far. A few collinear magnetic orders are tried wherever a moment survives, and the relaxation keeps the starting symmetry unless such an order lowers it. All this is at 0 K, for perfectly ordered crystals, without zero-point energy, spin–orbit coupling or a Hubbard U. VASP gives the energies, forces and stresses, and our own optimiser moves the atoms and the cell, with the stress corrected for the finite cutoff."}, "values": {"volume_Å3_per_atom": 16.66, "density_g_per_cm3": 10.23, "formation_energy_eV_per_atom": -0.792, "band_gap_eV": 0.0, "magnetic_order": "none"}, "structure": {"cell": {"a": 5.72, "c": 9.408}, "sites": [["Zr", "2a", 0, 0, 0], ["Zr", "2c", "1/3", "2/3", 0.25], ["Pd", "6g", 0.5, 0, 0], ["Pd", "6h", 0.8312, 0.6624, 0.25]], "relaxed_in": "BEEF-vdW", "starting_structure": "a measured one from the Crystallography Open Database", "before_relaxation": {"space_group": "P6_3/mmc", "cell": {"a": 5.612, "c": 9.235}, "sites": [["Zr", "2a", 0, 0, 0], ["Zr", "2c", "1/3", "2/3", 0.25], ["Pd", "6g", 0.5, 0, 0], ["Pd", "6h", 0.833, 0.666, 0.25]]}}, "measured": ["Measured at an unlisted temperature: a = 5.612 Å and c = 9.235 Å (Transactions of the Metallurgical Society of AIME 215, 976, 1959; COD 1523504). The relaxed volume is 5.8% larger. In the measured cell, the relaxed fractional coordinates put every atom within 0.02 Å of its measured place."], "notes_on_the_results": {"notes": ["Relaxed ZrPd₃: space group P6_3/mmc, 16 atoms in the primitive cell, 16.66 Å³ per atom, 10.23 g/cm³", "Neighbours: Zr1 has 12 Pd (6 at 2.86 and 6 at 2.89 Å) [cuboctahedron]. Zr2 has 12 Pd (6 at 2.86 and 6 at 2.87 Å) [anticuboctahedron]. Pd1 has 8 Pd (4 at 2.86 and 4 at 2.87 Å) and 4 Zr (2 at 2.86 and 2 at 2.87 Å) [cuboctahedron]. Pd2 has 8 Pd (2 at 2.82, 4 at 2.87 and 2 at 2.90 Å) and 4 Zr (2 at 2.86 and 2 at 2.89 Å) [anticuboctahedron].", "Formation energy: −0.792 eV per atom, from hcp Zr (space group P6_3/mmc) and fcc Pd (space group Fm-3m, ferromagnetic in BEEF-vdW, unlike the real metal).", "Magnetism: no moments. No lower state came from starting with parallel spins.", "Band gap (BEEF-vdW): none, so it is a metal. Its electrons could fill whole bands, but these overlap the next by at least 1.02 eV. The density of states at the Fermi level, averaged over about 0.1 eV, is 0.23 per eV per atom."]}, "run_times": {"this_calculation": ["VASP, BEEF-vdW single point, 4 runs (16 atoms): from 75 s (144 k-points, light settings) to 3.7 min (245 k-points) on 32 vCPUs, summing to 8.8 min.", "The learned potential PET-OMat, finite-difference Hessian to precondition DFT's relaxation, 2 runs (16 atoms): 11 to 13 s each on 4 vCPUs.", "VASP, BEEF-vdW relaxation, 2 runs (16 atoms, 3 steps): 5.0 min (108 k-points) and 8.4 min (245 k-points) on 32 vCPUs (AMD EPYC).", "VASP, BEEF-vdW single point with band energies (16 atoms, 245 k-points, bands at 60 k-points): 3.7 min on 32 vCPUs (Intel Xeon).", "Together these used 14 vCPU-hours."]}}